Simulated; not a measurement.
{"formula": "EuMnO3", "space_group": "Pnma", "property": "the elastic constants, and the bulk, shear and Young's moduli", "method": {"name": "small strains, starting from the crystal as relaxed in optB88-vdW", "program": "VASP 6.6.1", "run_in": "optB88-vdW", "as_run": ["VASP strained the relaxed crystal, in optB88-vdW."], "in_general": "The cell is strained slightly along each independent direction, its atoms are relaxed, and the elastic constants are read from the stresses, in the ground state's own method and magnetic order. The moduli are Hill's means for a dense polycrystal at 0 K. They say how a perfect crystal gives at first, and nothing of when it yields or breaks. Our DFT code, VASP or ABINIT gives the forces and stresses, and our own scripts fit the constants to them. Outside our DFT code they also relax the atoms, and they correct VASP's stress for its cutoff.", "caveats": ["The ground state's runs didn't search the filling of the open d or f shell, so a state of lower energy, perhaps with a gap, may have been missed."]}, "notes": ["VASP strained the relaxed crystal, in optB88-vdW."], "values": {"bulk_modulus_in_GPa": null, "shear_modulus_in_GPa": null, "Young's_modulus_in_GPa": null}, "structure": {"cell": {"a": 5.424, "b": 7.66, "c": 5.407}, "sites": [["Eu", "4c", 0.0339, 0.25, 0.4943], ["Mn", "4a", 0, 0, 0], ["O", "4c", 0.4913, 0.25, 0.563], ["O", "8d", 0.2153, 0.5332, 0.7152]], "relaxed_in": "optB88-vdW", "starting_structure": "a measured one from the Crystallography Open Database"}, "notes_on_the_results": {"notes": ["Stiffness: no result. A strained cell's calculation didn't finish."]}, "run_times": {"this_calculation": ["The learned potential PET-OMat, finite-difference Hessian to precondition DFT's relaxation (20 atoms): 8 s on 4 vCPUs (Intel Xeon).", "VASP, optB88-vdW relaxation in a fixed cell for the elastic constants, unfinished (20 atoms, 968 k-points, spin-polarised): 5.0 h on 32 vCPUs (Intel Xeon).", "Together these used 160 vCPU-hours."]}}